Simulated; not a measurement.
{"formula": "C15H15N3OS", "space_group": "P-1", "property": "effective masses", "method": {"name": "r²SCAN+rVV10 without spin–orbit coupling or phonons, as the bare bands' conductivity masses, averaged over each edge's carriers at 300 K", "program": "The DFT code and BoltzTraP2 26.3.1"}, "notes": ["A carrier's mass is the harmonic mean over directions.", "The distance to the next band is the least at one k-point, among the states within 0.1 eV of the edge.", "A density-of-states mass gives the effective density of states at 300 K, and can lie under the conductivity mass where a band isn't parabolic.", "Coordinates of k are in the reciprocal axes of the conventional cell.", "The remaining notes are on the crystal's structure and ground state.", "In a crystal of molecules, the gap in r²SCAN+rVV10 was typically 35 to 45% narrower than by G₀W₀ in our tests."], "structure": {"cell": {"a": 5.483, "b": 10.448, "c": 12.047, "alpha": 72.72, "beta": 86.05, "gamma": 86.81}, "sites": [["C", "2i", 0.0048, 0.4492, 0.1547], ["C", "2i", 0.0545, 0.6557, 0.2538], ["C", "2i", 0.1332, 0.4345, 0.7064], ["C", "2i", 0.1591, 0.5365, 0.7558], ["C", "2i", 0.1895, 0.5391, 0.1141], ["C", "2i", 0.2192, 0.6456, 0.1602], ["C", "2i", 0.2656, 0.8321, 0.5205], ["C", "2i", 0.2674, 0.9058, 0.599], ["C", "2i", 0.3078, 0.9967, 0.8183], ["C", "2i", 0.3356, 0.1941, 0.3434], ["C", "2i", 0.3383, 0.2667, 0.4232], ["C", "2i", 0.4157, 0.7389, 0.1137], ["C", "2i", 0.4287, 0.2694, 0.9909], ["C", "2i", 0.4625, 0.7463, 0.5085], ["C", "2i", 0.4672, 0.8923, 0.6676], ["H", "2i", 0.0124, 0.6324, 0.8822], ["H", "2i", 0.1096, 0.8412, 0.4679], ["H", "2i", 0.1173, 0.9749, 0.6065], ["H", "2i", 0.2157, 0.8033, 0.2682], ["H", "2i", 0.1804, 0.2033, 0.29], ["H", "2i", 0.1841, 0.3338, 0.4308], ["H", "2i", 0.2271, 0.1045, 0.9308], ["H", "2i", 0.2565, 0.4225, 0.6355], ["H", "2i", 0.306, 0.6056, 0.7242], ["H", "2i", 0.2614, 0.3304, 0.9648], ["H", "2i", 0.3144, 0.5266, 0.0443], ["H", "2i", 0.3465, 0.9977, 0.2505], ["H", "2i", 0.3751, 0.1699, 0.0434], ["H", "2i", 0.4578, 0.6901, 0.4463], ["H", "2i", 0.4749, 0.6886, 0.953], ["O", "2i", 0.0716, 0.751, 0.3067], ["N", "2i", 0.3561, 0.0911, 0.8699], ["N", "2i", 0.4523, 0.8265, 0.1679], ["N", "2i", 0.4833, 0.9722, 0.7428], ["S", "2i", 0.0463, 0.9137, 0.8588]], "relaxed_in": "r²SCAN+rVV10", "starting_structure": "a measured one from the Crystallography Open Database"}, "values": {"electron_mass_mₑ": 3.3, "electron_masses_by_direction_mₑ": {"at 2° from a": 1.4, "at 8° from [011]": 6.5, "at 4° from [01−1]": 37}, "electron_density_of_states_mass_mₑ": 4.0, "effective_density_of_conduction_states_at_300_K_per_cm3": 2e+20, "conduction_bottom_at": "zone-boundary point k = (0.5, 0, 0.5)", "distance_to_the_next_conduction_band_eV": 0.01, "hole_mass_mₑ": 18, "hole_masses_by_direction_mₑ": {"at 19° from a": 9.9, "at 8° from [1−1−1]": 24, "at 14° from [1−11]": 47}, "hole_density_of_states_mass_mₑ": 13, "effective_density_of_valence_states_at_300_K_per_cm3": 1.1e+21, "valence_top_at": "Γ", "distance_to_the_next_valence_band_eV": 0.0}, "ground_state": {"method": "r²SCAN+rVV10", "program": "dft", "energy_above_hull_meV_per_atom": 207, "magnetic_order": "none"}, "notes_on_the_results": {"on_the_method": {"known_error": "We have no test on crystals of molecules or on bands as narrow as its electrons' and holes', whose masses depend strongly on the functional, and whose real carriers often hop as small polarons."}}, "run_times": {"this_property": ["r²SCAN+rVV10 single point with band energies, 6 runs (70 atoms, 16 k-points): from 11 s (bands at 1 k-point) to 1.7 min (bands at 320 k-points) on 16 vCPUs, summing to 4.8 min.", "BoltzTraP2, band interpolation and Boltzmann transport (70 atoms, 7 bands, 525 irreducible k-points): 4 s on 4 vCPUs (Intel Xeon).", "Together these used 78 vCPU-minutes."]}}